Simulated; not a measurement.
{"material": "PbI₂ on PtTeS", "family": "stacked monolayers of unlike semiconductors", "design": {"first": "PtTeS", "second": "PbI2"}, "what": "The band offsets of one monolayer on another. The barrier for an electron is the second sheet's conduction edge less the first's, and for a hole the first's valence edge less the second's. Where a sheet's two faces are of different elements, the one named last faces the other sheet. A polar sheet's free structure may be given either way up. No sheet's stability was tested. Structures are Cartesian, in Å.", "method": "The programs are VASP 6.6.1 (our patched build r9) and our DFT code, both without spin polarisation. Each free sheet is relaxed in r²SCAN+rVV10 in VASP, within its structure type, after a rough relaxation in PBEsol. Its band edges against the vacuum are from HSE06 in VASP, plus a shift by spin–orbit coupling. Its r²SCAN edges, which are given for comparison, are also VASP's, without the coupling. For PtTeS, the spin–orbit shift is from r²SCAN in VASP. The rise in the vacuum level across PtTeS is from HSE06 in VASP, without the coupling. For PbI₂, the spin–orbit shift is the difference between HSE06's bands with and without the coupling, in our DFT code. That sheet's bands are then interpolated onto a finer k-mesh, with the help of r²SCAN's bands with the coupling, also from our DFT code. A slightly strained common cell gives the spacing, the binding and the dipole that joining makes, which is added to the offsets. The stack is relaxed in r²SCAN+rVV10 in VASP, with no dipole correction, and then in our DFT code, with a dipole correction, to forces of 0.03 eV/Å. Its binding and dipole are from single points in r²SCAN+rVV10 in our DFT code, with a dipole correction and without spin–orbit coupling. The common cell stands for a twisted or incommensurate stack, on which the spacing and binding depend. The sheets' mixing of states and screening of each other are left out, as are excitons, and an alloy is one ordered cell. The check against measurements used only VASP, with spin–orbit shifts from r²SCAN, so the steps in our DFT code are untested against measurement.", "check_against_measurements": {"summary": "No barrier for electrons was scored against a measurement in this family. Five between dichalcogenides of Mo, W or Pt were missed by 0.07 eV on average (Baranowski 2017, Li 2021, Catanzaro 2023, Zhao 2024, Zhang 2025). The one that was found for another sheet, from MoS₂ into BN, is converted from two measurements for holes that disagree (Xing 2020, Huberich 2026), and the calculation is 1.3 eV under their mean. The barrier for holes failed its check, mostly through doubtful measurements that it missed by up to 2.8 eV, as from WSe₂ into SnS₂ (Zribi 2019). It was 0.4 to 0.5 eV too small into BN from three dichalcogenides (Ulstrup 2019, Sushko 2020, Magorrian 2022), and 0.4 too large from MoSe₂ into PbI₂ (Xiao 2020). From WS₂ into GaS it is 0.97 eV, against 0.58 for stoichiometric GaS and 0.92 for a sulphur-poor film (Lu 2021). The least change below is a guess from those misses. No binding energy was checked.", "properties": {"barrier for electrons": {"bar": "unchecked", "least_change_taken_as_resolved": "0.6 eV"}}, "failed": {"barrier for holes": "an error in a change of 1.12 eV, against a bar of 0.35 and 1.07 for predicting no change, mostly through three doubtful measurements among nine"}}, "caution": "Some of these results are doubtful; see the notes after them.", "first": {"name": "PtTeS", "formula": "PtTeS", "structure_type": "octahedra, like CdI₂", "edges_against_the_facing_vacuum_eV": {"r2SCAN": {"valence": -6.576, "conduction": -5.498}, "HSE06": {"valence": -6.78, "conduction": -5.339}, "HSE06_with_spin_orbit_shift": {"valence": -6.597, "conduction": -5.367}}, "edges_in_this_cell's_zone": ["Γ", "K"], "gap_eV": 1.23, "least_direct_gap_eV": 1.786, "vacuum_rise_from_far_to_facing_side_eV": 1.621, "before_relaxing": {"symbols": ["S", "Pt", "Te"], "cell": [[3.4463, 0.0, 0.0], [-1.72315, 2.984583, 0.0], [0.0, 0.0, 17.243592]], "positions": [[-0.0, 1.989722, 7.0], [0.0, 0.0, 8.359818], [1.72315, 0.994861, 10.243592]]}, "relaxed": {"symbols": ["S", "Pt", "Te"], "cell": [[3.755893, 0.0, 0.0], [-1.877947, 3.252699, 0.0], [0.0, 0.0, 16.6527]], "positions": [[-0.0, 2.168466, 7.0], [-0.0, 0.0, 8.208981], [1.877947, 1.084233, 9.6527]]}}, "second": {"name": "PbI2", "formula": "PbI2", "structure_type": "octahedra, like CdI₂", "edges_against_the_facing_vacuum_eV": {"r2SCAN": {"valence": -6.648, "conduction": -3.652}, "HSE06": {"valence": -6.923, "conduction": -3.611}, "HSE06_with_spin_orbit_shift": {"valence": -6.747, "conduction": -4.297}}, "edges_in_this_cell's_zone": ["0.29 Å⁻¹ from Γ", "Γ"], "gap_eV": 2.45, "least_direct_gap_eV": 2.702, "vacuum_rise_from_far_to_facing_side_eV": 0.0, "before_relaxing": {"symbols": ["I", "Pb", "I"], "cell": [[4.4902, 0.0, 0.0], [-2.2451, 3.888627, 0.0], [0.0, 0.0, 17.543427]], "positions": [[0.0, 2.592418, 7.0], [0.0, 0.0, 8.771713], [2.2451, 1.296209, 10.543427]]}, "relaxed": {"symbols": ["I", "Pb", "I"], "cell": [[4.564774, 0.0, 0.0], [-2.282387, 3.95321, 0.0], [0.0, 0.0, 17.767776]], "positions": [[-0.0, 2.635473, 7.0], [-0.0, 0.0, 8.883888], [2.282387, 1.317737, 10.767776]]}}, "alignment": "type I, with both carriers lowest in PtTeS", "barriers_from_first_into_second_eV": {"electron": 0.848, "hole": 0.372}, "stack": {"principal_strains": [[0.0056, 0.0056], [-0.0055, -0.0055]], "spacing_A": 3.382, "rigid_binding_meV_per_A2": 11.56, "rise_of_second_sheet_by_the_dipole_eV": -0.223, "before_relaxing": {"symbols": ["S", "Pt", "Te", "S", "Pt", "Te", "S", "Pt", "Te", "S", "Pt", "Te", "S", "Pt", "Te", "S", "Pt", "Te", "S", "Pt", "Te", "S", "Pt", "Te", "S", "Pt", "Te", "S", "Pt", "Te", "S", "Pt", "Te", "S", "Pt", "Te", "S", "Pt", "Te", "I", "Pb", "I", "I", "Pb", "I", "I", "Pb", "I", "I", "Pb", "I", "I", "Pb", "I", "I", "Pb", "I", "I", "Pb", "I", "I", "Pb", "I", "I", "Pb", "I"], "cell": [[13.618407, 0.0, 0.0], [-6.809203, 11.793885, 0.0], [0.0, 0.0, 23.957476]], "positions": [[-1.571355, 9.374627, 9.6527], [-3.142709, 10.886663, 8.443719], [-3.666495, 8.769812, 7.0], [2.095139, 8.467405, 9.6527], [0.523785, 9.979441, 8.443719], [-1e-06, 7.86259, 7.0], [5.761633, 7.560183, 9.6527], [4.190279, 9.07222, 8.443719], [3.666494, 6.955368, 7.0], [9.428127, 6.652961, 9.6527], [7.856773, 8.164998, 8.443719], [7.332988, 6.048146, 7.0], [-0.523785, 5.745739, 9.6527], [-2.09514, 7.257776, 8.443719], [-2.618925, 5.140924, 7.0], [3.142709, 4.838517, 9.6527], [1.571355, 6.350554, 8.443719], [1.047569, 4.233702, 7.0], [6.809203, 3.931295, 9.6527], [5.237849, 5.443332, 8.443719], [4.714063, 3.32648, 7.0], [10.475697, 3.024073, 9.6527], [8.904343, 4.53611, 8.443719], [8.380557, 2.419258, 7.0], [0.523785, 2.116851, 9.6527], [-1.04757, 3.628888, 8.443719], [12.047052, 1.512036, 7.0], [4.190279, 1.209629, 9.6527], [2.618924, 2.721666, 8.443719], [2.095139, 0.604814, 7.0], [7.856773, 0.302407, 9.6527], [6.285418, 1.814444, 8.443719], [-1.04757, 11.491478, 7.0], [4.714064, 11.189071, 9.6527], [9.951913, 0.907222, 8.443719], [2.618924, 10.584256, 7.0], [-5.237849, 10.281849, 9.6527], [0.0, 0.0, 8.443719], [6.285418, 9.677034, 7.0], [-1.959735, 6.722159, 16.957476], [-4.229469, 8.03259, 15.073588], [9.388938, 5.411727, 13.1897], [2.579734, 6.722159, 16.957476], [0.31, 8.03259, 15.073588], [0.31, 5.411727, 13.1897], [7.119203, 6.722159, 16.957476], [4.849469, 8.03259, 15.073588], [4.849469, 5.411727, 13.1897], [0.31, 2.790864, 16.957476], [-1.959734, 4.101295, 15.073588], [11.658672, 1.480432, 13.1897], [4.849469, 2.790864, 16.957476], [2.579734, 4.101295, 15.073588], [2.579735, 1.480432, 13.1897], [9.388937, 2.790864, 16.957476], [7.119203, 4.101295, 15.073588], [7.119204, 1.480432, 13.1897], [-4.229469, 10.653454, 16.957476], [0.31, 0.17, 15.073588], [7.119204, 9.343022, 13.1897], [0.31, 10.653454, 16.957476], [4.849469, 0.17, 15.073588], [-1.959734, 9.343022, 13.1897], [4.849469, 10.653454, 16.957476], [9.388938, 0.17, 15.073588], [2.579735, 9.343022, 13.1897]]}, "relaxed": {"symbols": ["S", "Pt", "Te", "S", "Pt", "Te", "S", "Pt", "Te", "S", "Pt", "Te", "S", "Pt", "Te", "S", "Pt", "Te", "S", "Pt", "Te", "S", "Pt", "Te", "S", "Pt", "Te", "S", "Pt", "Te", "S", "Pt", "Te", "S", "Pt", "Te", "S", "Pt", "Te", "I", "Pb", "I", "I", "Pb", "I", "I", "Pb", "I", "I", "Pb", "I", "I", "Pb", "I", "I", "Pb", "I", "I", "Pb", "I", "I", "Pb", "I", "I", "Pb", "I"], "cell": [[13.618407, 0.0, 0.0], [-6.809203, 11.793885, 0.0], [0.0, 0.0, 23.949377]], "positions": [[-1.536926, 9.369781, 9.617778], [-3.119271, 10.895428, 8.469039], [-3.674073, 8.790062, 7.026839], [2.083909, 8.450921, 9.652696], [0.544831, 9.975237, 8.436841], [0.023913, 7.856743, 6.993986], [5.780253, 7.564338, 9.722048], [4.208572, 9.070387, 8.507722], [3.699238, 6.950755, 7.069912], [9.468012, 6.683664, 9.673323], [7.878146, 8.177683, 8.504035], [7.339057, 6.053907, 7.090066], [-0.531345, 5.777584, 9.645167], [-2.081245, 7.266715, 8.426854], [-2.618655, 5.121759, 7.044973], [3.13324, 4.851253, 9.708951], [1.578556, 6.349876, 8.460843], [1.058107, 4.210573, 7.063931], [6.830291, 3.932558, 9.730531], [5.252222, 5.447083, 8.529513], [4.730138, 3.331987, 7.097727], [10.482747, 3.038994, 9.715833], [8.920136, 4.542805, 8.511798], [8.405832, 2.421851, 7.089009], [0.531808, 2.136996, 9.727184], [-1.040949, 3.633154, 8.501801], [12.064641, 1.50425, 7.095917], [4.224289, 1.199423, 9.702236], [2.630411, 2.726322, 8.522597], [2.095431, 0.621842, 7.082694], [7.870997, 0.266906, 9.685324], [6.307114, 1.813069, 8.510361], [-1.025323, 11.51734, 7.03395], [4.72449, 11.174613, 9.728554], [9.970432, 0.902596, 8.520683], [2.66654, 10.593719, 7.055709], [-5.185783, 10.290985, 9.702727], [0.018028, 0.006374, 8.535172], [6.30181, 9.694364, 7.091144], [-1.98273, 6.707883, 16.852682], [-4.283973, 7.997784, 14.981726], [9.360294, 5.354365, 13.085333], [2.557062, 6.705298, 16.875682], [0.29984, 8.036271, 14.994644], [0.359127, 5.407117, 13.102444], [7.060027, 6.726255, 16.894286], [4.822563, 8.032328, 14.967556], [4.853677, 5.41187, 13.070343], [0.305064, 2.75302, 16.839959], [-1.960021, 4.08269, 14.951231], [11.647678, 1.48518, 13.016984], [4.838564, 2.767186, 16.904556], [2.588917, 4.085863, 14.979079], [2.551327, 1.474548, 13.050984], [9.398212, 2.814224, 16.870266], [7.089222, 4.096707, 14.998047], [7.049641, 1.51555, 13.076374], [-4.284119, 10.633565, 16.84678], [0.278598, 0.154901, 14.917281], [7.071631, 9.300201, 13.044536], [0.301025, 10.675585, 16.855043], [4.805642, 0.174412, 14.983848], [-2.0189, 9.320901, 13.137657], [4.812515, 10.673053, 16.835467], [9.364952, 0.207246, 14.947777], [2.559831, 9.392552, 13.092159]]}}, "notes_on_the_results": {"warnings": ["One barrier is too near zero for this method to settle the type of alignment."]}, "run_times": ["HSE06 bands of a free sheet in our DFT code, on 12×12 k-points (3 atoms): 80 s on 16 vCPUs (Intel Xeon).", "HSE06 bands of a free sheet with spin–orbit coupling in our DFT code, on 12×12 k-points (3 atoms): 552 s on 16 vCPUs (Intel Xeon).", "r²SCAN bands of a free sheet with spin–orbit coupling in our DFT code, on 24×24 k-points (3 atoms): 36 s on 16 vCPUs (Intel Xeon).", "relaxation in r²SCAN+rVV10, in our DFT code (66 atoms): 100 s on 16 vCPUs (AMD EPYC).", "single point in r²SCAN+rVV10, in our DFT code, 2 runs (39 to 66 atoms): 50 to 53 s each on 16 vCPUs (AMD EPYC, Intel Xeon).", "single point in r²SCAN+rVV10, in our DFT code (27 atoms): 27 s on 8 vCPUs (AMD EPYC)."]}